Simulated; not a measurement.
{"formula": "Rb3Np3SnS8", "space_group": "R-3m", "property": "band gap", "method": {"name": "HSE06, without phonons or spin–orbit coupling", "program": "dft", "known_error": "In our tests HSE06 gave no result for about one crystal in 500."}, "notes": ["The remaining notes are on the crystal's structure and ground state.", "A partly filled 5f shell has several states in r²SCAN, and a calculation can end in one that is up to 0.1 eV per atom above the lowest, with another gap and another ranking of the magnetic orders.", "The ground state's moments on neptunium are the spins alone, without the orbital moments that spin–orbit coupling brings. The real moments on neptunium, and their order, may be quite different, or they may vanish.", "r²SCAN puts the filled 5f levels of neptunium too high and the empty ones too low, so the real gap may be much wider than r²SCAN's.", "r²SCAN+rVV10 can choose the wrong magnetic order, or give one to a crystal that really has none."], "caution": "The crystal's structure or ground state is in some doubt; see the notes after the results.", "structure": {"cell": {"a": 8.18, "c": 22.932}, "sites": [["Rb", "9d", 0.5, 0, 0.5], ["Np", "9e", 0.5, 0, 0], ["Sn", "3a", 0, 0, 0], ["S", "6c", 0, 0, 0.2681], ["S", "18h", 0.1701, 0.8299, 0.6045]], "relaxed_in": "r²SCAN+rVV10", "starting_structure": "a calculated one from the Alexandria database"}, "values": {"band_gap_eV": null}, "ground_state": {"method": "r²SCAN+rVV10", "program": "dft", "energy_above_hull_meV_per_atom": 39, "band_gap_eV": 0.13, "magnetic_order": "antiferromagnetic", "kind_of_order_is_decided_in_this_method": false}, "notes_on_the_results": {"notes": ["HSE06 gave no result. It could not be settled whether the bands cross in HSE06.", "The remaining notes are on the crystal's structure and ground state.", "In its magnetic order, a distortion shifts atoms by up to 0.03 Å, which is averaged out in the structure that is given."]}, "run_times": {"this_property": ["HSE06 single point with band energies, with its SCF unconverged, 2 runs (60 atoms, 4 k-points, bands at 2 k-points, spin-polarised): 4.4 to 14 min each on 32 vCPUs (AMD EPYC).", "HSE06 single point with band energies, unfinished (60 atoms, 4 k-points, bands at 2 k-points, spin-polarised): 10 h on 32 vCPUs (Intel Xeon).", "PBEsol+U single point (60 atoms, 3 k-points, spin-polarised): 19 min on 16 vCPUs (Intel Xeon).", "PBEsol+U search for the lowest filling of the orbitals, with its SCF unconverged (60 atoms, 3 k-points, spin-polarised, light settings): 2.4 min on 4 vCPUs (AMD EPYC).", "HSE06 single point with band energies (60 atoms, 4 k-points, bands at 2 k-points, spin-polarised): 9.8 h on 32 vCPUs (AMD EPYC).", "Together these used 648 vCPU-hours."]}}